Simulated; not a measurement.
{"material": "V₃Si on diamond(111)", "family": "contacts to diamond", "design": {"semiconductor": "diamond", "face": "(111)", "contact": "V3Si", "termination": null}, "name": "V₃Si on diamond(111)", "semiconductor": "diamond", "semiconductor_face": "(111)", "contact": "V3Si", "contact_structure": "A15", "contact_space_group": "Pm-3n", "spin": "none, so any magnetic order is left out", "terminating_element": null, "segregated_element": null, "method": "Periodic cells of alternating semiconductor and contact, each with two interfaces and its own orientation of the contact, which takes the strain. The learned potential PET-MAD chose each cell's endings and arrangement. Our DFT code then relaxed all but the semiconductor's middle in r²SCAN (PAW, 480 eV). A barrier joins r²SCAN's Fermi level to the bulk's HSE06 band edges through the electrostatic potential in that middle, with spin–orbit coupling in the valence edge. It and the interface energy are means of the cell's two interfaces. The interface energy is against the bulk semiconductor and the strained contact, whose strain energy is the learned potential's, at the chemical potentials given, which are in the middle of any range that is left free, and against the pure element for any added atoms. That with no reservoir has each cell at the potentials that favour it least, of those that the two crystals allow. A relaxation has settled once its forces are under 0.12 eV/Å and the next step promises under 0.03 eV, or once they are under 0.35 eV/Å and two steps have gained under 0.03 eV.", "check_against_measurements": {"summary": "This method failed its comparison with measurements on such contacts. Against published hole barriers of 38 contacts on bare or terminated diamond, it was 0.62 eV off (root mean square), and 0.31 eV too high on average. The difference between two contacts or terminations was 0.66 eV off, which ties with the 0.67 eV of predicting none. Compounds and interface energies are unchecked. That comparison came before terminated faces were made to keep their order, and a rerun of most of those cases was no better. The calculated gap is 5.30 eV, against a measured 5.47 (as quoted by Baumann and Nemanich, Journal of Applied Physics 83, 2072, 1998). So these values are this method's, and aren't known to be a real contact's.", "properties": {}}, "notes": ["with one cell, the barrier is that of the arrangement found, and another search could give a different one", "every interface is clean and at 0 K; the search lets the outer 3 to 4 Å of each crystal mix, which for a reactive metal can take up most or all of the contact, as that may be only 11 Å thick", "the search is short and can miss the lowest arrangement, and the barriers have no image lowering or band bending", "the k-mesh is shifted to leave out the zone's centre, so states at a band's very edge aren't sampled; a negative barrier means that the Fermi level lies in the band, and its size is rough", "VASP supplied the band edges' small steps from the k-mesh to the true extrema, and the spin–orbit shift"], "electron_barrier_eV": 3.52, "hole_barrier_eV": 1.78, "hse06_band_gap_eV": 5.3, "interface_energy_J_per_m2": 2.48, "interface_energy_with_no_reservoir_J_per_m2": 2.69, "values_are": "means over the cells", "cells_without_a_result": 0, "barrier_standard_error_eV": 0.14, "barrier_standard_error_is": "from the 0.14 eV by which such a contact's cells usually scatter", "chemical_potentials_against_the_elements_eV": {"C": 0.0, "V": -0.34, "Si": -1.01}, "cells": [{"contact_face": "(111)", "contact_strains_percent": [0.7, 0.7], "area_angstrom2": 38.4, "formula": "C142Si9V30", "electron_barrier_eV": 3.52, "hole_barrier_eV": 1.78, "interface_energy_J_per_m2": 2.48, "k_mesh": [6, 6, 1], "largest_force_eV_per_angstrom": 0.18, "relaxation_settled": true, "thickest_mixed_layer_angstrom": 0.0, "contact_atoms": 39, "contact_atoms_over_3.6_angstrom_from_the_semiconductors": 23, "structure_from_the_learned_potential": {"lattice_angstrom": [[-1.259, 6.541, 0.0], [-5.035, -4.361, 0.0], [-1.261, 2.177, 34.34]], "species": ["V", "V", "V", "Si", "V", "V", "V", "Si", "V", "V", "V", "C", "C", "C", "C", "C", "C", "C", "C", "C", "C", "C", "C", "C", "C", "C", "C", "C", "C", "C", "C", "C", "C", "C", "C", "C", "C", "C", "C", "C", "C", "C", "C", "C", "C", "C", "C", "C", "C", "C", "C", "C", "C", "C", "C", "C", "C", "C", "C", "C", "C", "C", "C", "C", "C", "C", "C", "C", "C", "C", "C", "C", "C", "C", "C", "C", "C", "C", "C", "C", "C", "C", "C", "C", "C", "C", "C", "C", "C", "C", "C", "C", "C", "C", "C", "C", "C", "C", "C", "C", "C", "C", "C", "C", "C", "C", "C", "C", "C", "C", "C", "C", "C", "C", "C", "C", "C", "C", "C", "C", "C", "C", "C", "C", "C", "C", "C", "C", "C", "C", "C", "C", "C", "C", "C", "C", "C", "C", "C", "C", "C", "C", "C", "C", "C", "C", "C", "C", "C", "C", "C", "C", "C", "V", "V", "V", "Si", "V", "V", "V", "Si", "V", "V", "V", "Si", "V", "V", "V", "Si", "V", "V", "V", "Si", "V", "V", "V", "Si", "V", "V", "V", "Si"], "cartesian_positions_angstrom": [[-3.824, 0.364, -12.808], [-0.903, 0.86, -12.809], [-2.79, 3.141, -12.806], [-3.768, -2.18, -12.161], [-5.072, 1.85, -11.391], [-1.57, -0.963, -11.394], [-0.878, 3.481, -11.382], [-2.506, 1.456, -10.987], [-3.846, -0.602, -10.1], [-5.089, -3.049, -10.101], [-3.618, 3.649, -10.096], [-1.257, 5.096, -10.073], [-1.253, 5.088, -8.535], [-5.042, -1.467, -8.473], [-5.015, 2.908, -8.47], [-2.518, -1.437, -8.47], [-2.527, 2.917, -8.444], [-3.772, 0.707, -8.447], [-1.243, 0.744, -8.45], [-5.025, 1.451, -7.995], [-2.518, 1.456, -7.999], [-1.253, -0.711, -8.001], [-1.262, 3.629, -7.993], [-3.776, -0.742, -7.947], [-5.018, -2.907, -7.948], [-3.781, 3.646, -7.947], [-5.036, 1.454, -6.43], [-1.246, -0.725, -6.435], [-2.513, 1.452, -6.425], [-1.258, 3.644, -6.425], [-3.779, -0.732, -6.394], [-3.779, 3.641, -6.395], [-5.023, -2.904, -6.398], [-1.259, 2.188, -5.913], [-3.772, 2.18, -5.91], [-6.286, 2.179, -5.912], [-2.517, 4.371, -5.908], [-5.037, 0.0, -5.913], [-2.507, -0.006, -5.91], [-3.777, -2.177, -5.889], [-1.264, 2.183, -4.364], [-2.522, 4.36, -4.36], [-3.778, 2.174, -4.366], [-3.777, -2.186, -4.35], [-5.036, 0.004, -4.366], [-1.253, 6.545, -4.363], [-2.518, 0.008, -4.358], [-5.038, -1.454, -3.851], [-1.263, 5.087, -3.85], [-3.78, 0.731, -3.85], [-5.029, 2.905, -3.844], [-1.254, 0.732, -3.85], [-2.523, 2.905, -3.851], [-2.521, -1.449, -3.848], [-5.036, -1.454, -2.313], [-1.259, 5.088, -2.313], [-3.777, 0.727, -2.313], [-5.036, 2.907, -2.313], [-1.259, 0.727, -2.313], [-2.518, 2.907, -2.313], [-2.518, -1.454, -2.313], [-3.777, -0.727, -1.799], [-5.036, 1.454, -1.799], [-2.518, 1.454, -1.799], [-3.777, 3.634, -1.799], [-5.036, -2.907, -1.799], [-1.259, 3.634, -1.799], [-1.259, -0.727, -1.799], [-3.777, -0.727, -0.257], [-5.036, 1.454, -0.257], [-2.518, 1.454, -0.257], [-3.777, 3.634, -0.257], [-5.036, -2.907, -0.257], [-1.259, 3.634, -0.257], [-1.259, -0.727, -0.257], [-2.518, 0.0, 0.257], [-3.777, 2.18, 0.257], [-1.259, 2.18, 0.257], [-2.518, 4.361, 0.257], [-3.777, -2.18, 0.257], [-5.036, 0.0, 0.257], [-1.259, 6.541, 0.257], [-2.518, 0.0, 1.799], [-3.777, 2.18, 1.799], [-1.259, 2.18, 1.799], [-2.518, 4.361, 1.799], [-3.777, -2.18, 1.799], [-5.036, 0.0, 1.799], [-1.259, 6.541, 1.799], [-1.259, 0.727, 2.313], [-2.518, 2.907, 2.313], [-5.036, -1.454, 2.313], [-1.259, 5.088, 2.313], [-2.518, -1.454, 2.313], [-3.777, 0.727, 2.313], [-5.036, 2.907, 2.313], [-1.255, 0.731, 3.85], [-2.519, 2.906, 3.848], [-5.034, -1.447, 3.851], [-1.258, 5.092, 3.843], [-2.519, -1.454, 3.851], [-3.773, 0.731, 3.852], [-5.029, 2.909, 3.849], [-5.038, 1.455, 4.361], [-1.256, -0.725, 4.363], [-5.029, -2.904, 4.355], [-1.264, 3.639, 4.361], [-3.773, 3.634, 4.366], [-2.514, 1.454, 4.365], [-3.774, -0.723, 4.359], [-5.029, 1.461, 5.902], [-1.249, -0.722, 5.905], [-5.026, -2.902, 5.896], [-3.77, 3.637, 5.908], [-1.256, 3.641, 5.906], [-2.51, 1.459, 5.908], [-3.769, -0.726, 5.899], [-3.772, -2.181, 6.418], [-5.026, 0.004, 6.411], [-1.246, 2.184, 6.413], [-2.517, 4.368, 6.414], [-2.511, 0.0, 6.416], [-6.286, 2.191, 6.415], [-3.769, 2.183, 6.415], [-5.034, 0.004, 7.944], [-3.763, -2.181, 7.962], [-1.256, 2.189, 7.957], [-2.519, 4.365, 7.954], [-2.506, 0.008, 7.96], [-5.03, -4.356, 7.96], [-3.769, 2.19, 7.956], [-1.254, 5.084, 8.445], [-5.026, -1.445, 8.444], [-3.779, 0.73, 8.442], [-1.25, 0.735, 8.472], [-2.513, -1.447, 8.475], [-5.027, 2.909, 8.479], [-2.515, 2.918, 8.478], [-5.029, -1.436, 10.001], [-1.249, 5.088, 10.003], [-3.786, 0.733, 10.0], [-1.251, 0.734, 10.049], [-2.501, -1.441, 10.049], [-5.036, 2.926, 10.054], [-2.514, 2.9, 10.054], [-1.238, -0.725, 10.497], [-2.527, 1.443, 10.494], [-5.033, -2.881, 10.495], [-1.248, 3.628, 10.518], [-3.766, -0.708, 10.511], [-5.046, 1.464, 10.518], [-3.767, 3.644, 10.589], [-3.778, 3.645, 12.124], [-4.936, -1.573, 12.148], [-3.703, 0.868, 12.146], [-1.399, 5.088, 12.15], [-1.251, 0.734, 13.043], [-4.977, 2.517, 13.44], [-2.873, -1.29, 13.444], [-2.192, 3.157, 13.435], [-5.027, 0.004, 14.212], [-4.966, -2.536, 14.859], [-2.854, 1.33, 14.86], [-2.222, 5.584, 14.858], [-3.768, 3.638, 15.496], [-3.437, -0.553, 16.183], [-1.267, 3.267, 16.184], [-5.336, 1.657, 16.185], [-1.251, 0.729, 16.839], [-2.504, 4.73, 17.525], [-4.087, -2.358, 17.526], [-3.453, 1.995, 17.525], [-5.028, 0.0, 18.195], [-5.966, 2.359, 18.862], [-2.513, -0.365, 18.864], [-1.562, 2.368, 18.865], [-3.769, 3.633, 19.552], [-3.751, 1.097, 20.204], [-1.579, 4.915, 20.205], [-4.712, -1.655, 20.205], [-1.25, 0.724, 20.897]]}, "structure_relaxed_in_r2scan": {"lattice_angstrom": [[-1.259, 6.541, 0.0], [-5.035, -4.361, 0.0], [-1.285, 2.231, 34.25]], "species": ["V", "V", "V", "Si", "V", "V", "V", "Si", "V", "V", "V", "C", "C", "C", "C", "C", "C", "C", "C", "C", "C", "C", "C", "C", "C", "C", "C", "C", "C", "C", "C", "C", "C", "C", "C", "C", "C", "C", "C", "C", "C", "C", "C", "C", "C", "C", "C", "C", "C", "C", "C", "C", "C", "C", "C", "C", "C", "C", "C", "C", "C", "C", "C", "C", "C", "C", "C", "C", "C", "C", "C", "C", "C", "C", "C", "C", "C", "C", "C", "C", "C", "C", "C", "C", "C", "C", "C", "C", "C", "C", "C", "C", "C", "C", "C", "C", "C", "C", "C", "C", "C", "C", "C", "C", "C", "C", "C", "C", "C", "C", "C", "C", "C", "C", "C", "C", "C", "C", "C", "C", "C", "C", "C", "C", "C", "C", "C", "C", "C", "C", "C", "C", "C", "C", "C", "C", "C", "C", "C", "C", "C", "C", "C", "C", "C", "C", "C", "C", "C", "C", "C", "C", "C", "V", "V", "V", "Si", "V", "V", "V", "Si", "V", "V", "V", "Si", "V", "V", "V", "Si", "V", "V", "V", "Si", "V", "V", "V", "Si", "V", "V", "V", "Si"], "cartesian_positions_angstrom": [[-3.825, 0.353, -12.765], [-0.879, 0.883, -12.764], [-2.817, 3.146, -12.747], [-3.763, -2.181, -12.134], [-5.05, 1.866, -11.313], [-1.582, -0.946, -11.352], [-0.88, 3.466, -11.332], [-2.509, 1.452, -10.983], [-3.887, -0.574, -10.096], [-5.114, -3.081, -10.123], [-3.563, 3.661, -10.114], [-1.259, 5.08, -10.078], [-1.259, 5.08, -8.532], [-5.045, -1.465, -8.478], [-5.017, 2.899, -8.485], [-2.524, -1.44, -8.474], [-2.525, 2.902, -8.448], [-3.771, 0.724, -8.448], [-1.258, 0.733, -8.448], [-5.031, 1.447, -8.009], [-2.517, 1.452, -7.999], [-1.258, -0.721, -8.011], [-1.266, 3.623, -8.005], [-3.778, -0.734, -7.961], [-5.029, -2.908, -7.97], [-3.782, 3.635, -7.963], [-5.039, 1.456, -6.434], [-1.26, -0.731, -6.435], [-2.517, 1.454, -6.418], [-1.257, 3.637, -6.43], [-3.78, -0.728, -6.404], [-3.777, 3.634, -6.406], [-5.034, -2.912, -6.408], [-1.258, 2.182, -5.915], [-3.779, 2.176, -5.914], [-6.297, 2.175, -5.918], [-2.515, 4.36, -5.917], [-5.038, 0.005, -5.918], [-2.514, 0.0, -5.914], [-3.777, -2.182, -5.907], [-1.259, 2.185, -4.367], [-2.516, 4.36, -4.369], [-3.779, 2.18, -4.369], [-3.776, -2.182, -4.36], [-5.036, 0.003, -4.37], [-1.259, 6.541, -4.371], [-2.517, 0.0, -4.366], [-5.034, -1.451, -3.856], [-1.259, 5.088, -3.857], [-3.776, 0.728, -3.856], [-5.036, 2.905, -3.854], [-1.258, 0.729, -3.858], [-2.52, 2.906, -3.856], [-2.515, -1.454, -3.856], [-5.036, -1.454, -2.313], [-1.259, 5.088, -2.313], [-3.777, 0.727, -2.313], [-5.036, 2.907, -2.313], [-1.259, 0.727, -2.313], [-2.518, 2.907, -2.313], [-2.518, -1.454, -2.313], [-3.777, -0.727, -1.799], [-5.036, 1.454, -1.799], [-2.518, 1.454, -1.799], [-3.777, 3.634, -1.799], [-5.036, -2.907, -1.799], [-1.259, 3.634, -1.799], [-1.259, -0.727, -1.799], [-3.777, -0.727, -0.257], [-5.036, 1.454, -0.257], [-2.518, 1.454, -0.257], [-3.777, 3.634, -0.257], [-5.036, -2.907, -0.257], [-1.259, 3.634, -0.257], [-1.259, -0.727, -0.257], [-2.518, 0.0, 0.257], [-3.777, 2.18, 0.257], [-1.259, 2.18, 0.257], [-2.518, 4.361, 0.257], [-3.777, -2.18, 0.257], [-5.036, 0.0, 0.257], [-1.259, 6.541, 0.257], [-2.518, 0.0, 1.799], [-3.777, 2.18, 1.799], [-1.259, 2.18, 1.799], [-2.518, 4.361, 1.799], [-3.777, -2.18, 1.799], [-5.036, 0.0, 1.799], [-1.259, 6.541, 1.799], [-1.259, 0.727, 2.313], [-2.518, 2.907, 2.313], [-5.036, -1.454, 2.313], [-1.259, 5.088, 2.313], [-2.518, -1.454, 2.313], [-3.777, 0.727, 2.313], [-5.036, 2.907, 2.313], [-1.26, 0.723, 3.855], [-2.517, 2.906, 3.855], [-5.034, -1.456, 3.856], [-1.257, 5.088, 3.856], [-2.516, -1.454, 3.856], [-3.774, 0.726, 3.855], [-5.037, 2.91, 3.855], [-5.032, 1.455, 4.364], [-1.256, -0.729, 4.373], [-5.038, -2.91, 4.37], [-1.256, 3.633, 4.366], [-3.776, 3.633, 4.366], [-2.516, 1.452, 4.371], [-3.774, -0.728, 4.367], [-5.026, 1.456, 5.906], [-1.254, -0.726, 5.916], [-5.03, -2.909, 5.913], [-3.769, 3.634, 5.908], [-1.252, 3.637, 5.908], [-2.51, 1.452, 5.913], [-3.769, -0.73, 5.909], [-3.768, -2.184, 6.422], [-5.026, 0.002, 6.412], [-1.252, 2.184, 6.424], [-2.512, 4.36, 6.424], [-2.514, -0.001, 6.426], [-6.285, 2.178, 6.426], [-3.768, 2.182, 6.422], [-5.033, -0.001, 7.96], [-3.77, -2.181, 7.97], [-1.258, 2.182, 7.973], [-2.518, 4.36, 7.971], [-2.514, -0.001, 7.975], [-5.033, -4.36, 7.975], [-3.774, 2.186, 7.971], [-1.256, 5.083, 8.462], [-5.027, -1.453, 8.461], [-3.778, 0.731, 8.46], [-1.256, 0.728, 8.479], [-2.515, -1.456, 8.487], [-5.031, 2.909, 8.486], [-2.516, 2.91, 8.487], [-5.039, -1.444, 10.017], [-1.254, 5.09, 10.019], [-3.781, 0.725, 10.023], [-1.259, 0.727, 10.058], [-2.511, -1.449, 10.061], [-5.044, 2.912, 10.062], [-2.516, 2.9, 10.062], [-1.255, -0.724, 10.504], [-2.518, 1.448, 10.503], [-5.041, -2.902, 10.502], [-1.256, 3.624, 10.531], [-3.767, -0.718, 10.533], [-5.051, 1.461, 10.539], [-3.776, 3.634, 10.587], [-3.777, 3.641, 12.132], [-4.924, -1.608, 12.151], [-3.696, 0.901, 12.178], [-1.471, 5.061, 12.17], [-1.266, 0.728, 13.039], [-5.02, 2.493, 13.367], [-2.895, -1.288, 13.389], [-2.193, 3.125, 13.406], [-5.048, -0.002, 14.188], [-4.986, -2.536, 14.821], [-2.896, 1.295, 14.82], [-2.217, 5.573, 14.801], [-3.778, 3.629, 15.479], [-3.458, -0.572, 16.139], [-1.301, 3.27, 16.103], [-5.365, 1.667, 16.132], [-1.267, 0.74, 16.801], [-2.519, 4.743, 17.508], [-4.102, -2.354, 17.482], [-3.444, 2.01, 17.478], [-5.047, 0.023, 18.152], [-5.992, 2.4, 18.823], [-2.54, -0.336, 18.797], [-1.615, 2.397, 18.826], [-3.791, 3.666, 19.504], [-3.758, 1.136, 20.202], [-1.601, 4.979, 20.164], [-4.729, -1.621, 20.174], [-1.281, 0.778, 20.827]]}}], "notes_on_the_results": {"notes": ["the search could add or remove atoms at the chemical potentials given, as if from a reservoir, and the interface energy includes what that gained; had the two crystals been their only source, with pure elements left over, the same cells would give 2.69 J/m², or less if those elements reacted in turn"]}, "run_times": ["structure search with the learned potential PET-MAD, 2 runs (167 to 181 atoms): 788 to 792 s each on 16 vCPUs (Intel Xeon).", "r²SCAN relaxation in our DFT code (181 atoms): 431 s on 16 vCPUs (AMD EPYC).", "r²SCAN single point in our DFT code (181 atoms): 724 s on 16 vCPUs (AMD EPYC)."]}